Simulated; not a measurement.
{"material": "monolayer MoSi₂N₄ on Pt(100)", "family": "contacts to monolayer semiconductors", "design": {"channel": "MoSi2N4", "contact": "Pt", "face": "(100)"}, "system": "monolayer MoSi₂N₄ on Pt(100)", "channel": "MoSi₂N₄", "contact": "Pt", "contact_structure": "fcc", "contact_face": "(100)", "method": "One unstrained sheet on a slab of the contact, relaxed in r²SCAN+rVV10 by our DFT code, with 0.1 eV of Gaussian smearing, from a structure that the learned potential PET-MAD had chosen and relaxed. The free sheet's HSE06 band edges, with spin–orbit shifts from r²SCAN in VASP, are placed by the electrostatic potential at the sheet's innermost atoms. The values are the cells' weighted mean.", "check_against_measurements": {"summary": "Against published spectra of 18 monolayers on clean conductors (such as those of Bruix et al.), hole barriers were 0.20 eV off (root mean square, and 0.64 at worst), and the change from one channel to another 0.13 eV off, while three monolayer transistors' electron barriers (Xing et al. and Liu et al.) were 0.16 to 0.63 eV under the calculated ones. The change from one contact to another is much less sure: in those spectra it was 0.23 eV off, no better than predicting no change (0.20), and in devices, mostly of thicker flakes that were calculated as one sheet, it was 0.34 eV off against 0.42, a gain that rests on one laboratory's series, with only 5 of 14 large calculated changes measured at half their size or more. One more measured contact gave no result, as its relaxation didn't settle. A later comparison, with one spectrum each of MoSSe, WSSe, PtTe₂, phosphorene, arsenene and PbI₂ (such as that of Sakano et al.), was worse: their hole barriers were 0.38 eV off (0.73 for phosphorene), and a change of channel 0.41 eV, against 0.73 for predicting none. Beyond those, only the dichalcogenides of Mo and W, PtSe₂, InSe and GaSe were compared. The other properties, the metallic compounds and most of the other contacts weren't.", "properties": {"electron barrier": {"bar": "missed, with an error of 0.23 eV in a change of contact in spectra, against 0.20 for predicting no change, though it met the bar in devices and, over all the spectra, for a change of channel", "least_change_taken_as_resolved": "0.45 eV"}, "hole barrier": {"bar": "missed, with an error of 0.23 eV in a change of contact in spectra, against 0.20 for predicting no change, though it met the bar in devices and, over all the spectra, for a change of channel", "least_change_taken_as_resolved": "0.45 eV"}}, "failed": {"a barrier's change between two contacts, against spectra": "an error in a change of 0.23 eV, against a bar of 0.40 and 0.20 for predicting no change, though it beat that against devices"}}, "limits": "This is an ideal, clean and static contact to an undoped sheet, unlike a metal that is evaporated straight onto one. The free sheet's edges are moved rigidly, which leaves out the contact's screening of the gap and the mixing of their states. Barriers read from transistors can be far lower. Only pure Fe, Co and Ni have spin, and no charge density wave is looked for, though a contact's free top layer can relax into one. The sheet can shift one thin slab's work function by up to about 0.3 eV.", "definitions": "The electron barrier is the sheet's conduction edge less the Fermi level, and the hole barrier the Fermi level less its valence edge. The spacing is between the two facing planes of atoms. The work of separation parts the two without letting either relax.", "free_sheet": {"structure": "MoSi₂N₄ type (α₁)", "lattice_A": [2.889, 2.889], "ionisation_energy_eV": 5.873, "electron_affinity_eV": 3.496}, "values": {"electron_barrier_eV": 1.269, "hole_barrier_eV": 1.108, "work_function_of_slab_underside_eV": 5.795, "vacuum_level_change_on_adding_sheet_eV": -1.034, "rigid_work_of_separation_J_per_m2": 0.575, "spacing_between_outer_planes_A": 2.97}, "cells": [{"contact_thickness": "5 planes", "contact_strains": [0.0411, -0.0164], "area_A2": 86.75, "weight": 0.5, "values": {"electron_barrier_eV": 1.267, "hole_barrier_eV": 1.11, "work_function_of_slab_underside_eV": 5.79, "vacuum_level_change_on_adding_sheet_eV": -1.033, "rigid_work_of_separation_J_per_m2": 0.575, "spacing_between_outer_planes_A": 2.973}, "largest_force_eV_per_A": 0.026, "structure_from_learned_potential": {"cell_A": [[-8.668, 0.0, 0.0], [2.889, -10.009, 0.0], [0.0, 0.0, 31.538]], "symbols": ["Mo", "N", "Si", "N", "N", "Si", "N", "Mo", "N", "Si", "N", "N", "Si", "N", "Mo", "N", "Si", "N", "N", "Si", "N", "Mo", "N", "Si", "N", "N", "Si", "N", "Mo", "N", "Si", "N", "N", "Si", "N", "Mo", "N", "Si", "N", "N", "Si", "N", "Mo", "N", "Si", "N", "N", "Si", "N", "Mo", "N", "Si", "N", "N", "Si", "N", "Mo", "N", "Si", "N", "N", "Si", "N", "Mo", "N", "Si", "N", "N", "Si", "N", "Mo", "N", "Si", "N", "N", "Si", "N", "Mo", "N", "Si", "N", "N", "Si", "N", "Pt", "Pt", "Pt", "Pt", "Pt", "Pt", "Pt", "Pt", "Pt", "Pt", "Pt", "Pt", "Pt", "Pt", "Pt", "Pt", "Pt", "Pt", "Pt", "Pt", "Pt", "Pt", "Pt", "Pt", "Pt", "Pt", "Pt", "Pt", "Pt", "Pt", "Pt", "Pt", "Pt", "Pt", "Pt", "Pt", "Pt", "Pt", "Pt", "Pt", "Pt", "Pt", "Pt", "Pt", "Pt", "Pt", "Pt", "Pt", "Pt", "Pt", "Pt", "Pt", "Pt", "Pt", "Pt"], "positions_A": [[-9.171, -11.4, 21.037], [-9.172, -9.731, 22.299], [-9.171, -9.732, 24.034], [-7.726, -10.565, 24.538], [-9.174, -9.73, 19.786], [-9.169, -9.731, 18.053], [-7.726, -10.56, 17.576], [-10.615, -8.896, 21.039], [-10.614, -7.227, 22.297], [-10.615, -7.229, 24.032], [-9.17, -8.062, 24.538], [-10.616, -7.222, 19.777], [-10.611, -7.231, 18.042], [-9.166, -8.066, 17.574], [-12.058, -6.394, 21.039], [-12.06, -4.725, 22.296], [-12.06, -4.726, 24.031], [-10.614, -5.56, 24.535], [-12.054, -4.728, 19.775], [-12.058, -4.726, 18.041], [-10.612, -5.562, 17.537], [-6.282, -11.4, 21.037], [-6.282, -9.731, 22.3], [-6.282, -9.731, 24.034], [-4.836, -10.566, 24.537], [-6.28, -9.73, 19.785], [-6.28, -9.729, 18.051], [-4.836, -10.561, 17.562], [-7.726, -8.896, 21.041], [-7.727, -7.226, 22.298], [-7.726, -7.229, 24.033], [-6.281, -8.062, 24.538], [-7.726, -7.226, 19.782], [-7.722, -7.232, 18.048], [-6.277, -8.063, 17.577], [-9.17, -6.393, 21.035], [-9.17, -4.725, 22.293], [-9.17, -4.726, 24.029], [-7.726, -5.56, 24.536], [-9.171, -4.723, 19.765], [-9.167, -4.727, 18.028], [-7.72, -5.566, 17.551], [-10.614, -3.893, 21.034], [-10.616, -2.224, 22.296], [-10.616, -2.225, 24.031], [-9.17, -3.058, 24.535], [-10.613, -2.226, 19.775], [-10.618, -2.22, 18.038], [-9.173, -3.054, 17.534], [-3.393, -11.4, 21.036], [-3.392, -9.731, 22.298], [-3.392, -9.732, 24.033], [-1.947, -10.565, 24.538], [-3.394, -9.728, 19.781], [-3.39, -9.731, 18.046], [-1.946, -10.564, 17.568], [-4.836, -8.897, 21.042], [-4.837, -7.227, 22.299], [-4.836, -7.229, 24.034], [-3.391, -8.062, 24.538], [-4.833, -7.227, 19.784], [-4.834, -7.23, 18.051], [-3.389, -8.064, 17.566], [-6.28, -6.394, 21.038], [-6.282, -4.725, 22.295], [-6.281, -4.726, 24.031], [-4.836, -5.559, 24.536], [-6.282, -4.725, 19.774], [-6.278, -4.728, 18.039], [-4.833, -5.562, 17.565], [-7.726, -3.893, 21.033], [-7.727, -2.225, 22.295], [-7.726, -2.225, 24.03], [-6.281, -3.058, 24.536], [-7.73, -2.225, 19.77], [-7.726, -2.222, 18.034], [-6.282, -3.059, 17.547], [-4.836, -3.893, 21.035], [-4.838, -2.225, 22.296], [-4.837, -2.225, 24.032], [-3.392, -3.058, 24.536], [-4.842, -2.226, 19.777], [-4.837, -2.222, 18.043], [-3.394, -3.057, 17.566], [1.042, -6.387, 14.711], [0.26, -9.106, 14.691], [-0.009, -0.005, 14.692], [-0.784, -2.732, 14.761], [-1.568, -5.45, 14.759], [-2.353, -8.176, 14.695], [-3.411, -1.81, 14.697], [-4.195, -4.539, 14.681], [-4.99, -7.281, 14.672], [-6.047, -0.905, 14.687], [-6.834, -3.651, 14.717], [-5.91, -5.459, 12.796], [1.97, -8.189, 12.796], [-4.071, -9.099, 12.796], [-7.748, -1.82, 12.796], [0.131, -4.549, 12.796], [-0.657, -7.279, 12.796], [-1.707, -0.91, 12.796], [-2.495, -3.64, 12.796], [-3.283, -6.369, 12.796], [-4.334, 0.0, 12.796], [-5.122, -2.73, 12.796], [-4.203, -4.549, 10.848], [-4.991, -7.279, 10.848], [-2.364, -8.189, 10.848], [-6.041, -0.91, 10.848], [-6.829, -3.64, 10.848], [1.051, -6.369, 10.848], [0.0, 0.0, 10.848], [-0.788, -2.73, 10.848], [-1.576, -5.459, 10.848], [0.263, -9.099, 10.848], [-3.415, -1.82, 10.848], [-2.495, -3.64, 8.897], [-3.283, -6.369, 8.897], [-0.657, -7.279, 8.897], [-1.445, -10.009, 8.897], [-5.122, -2.73, 8.897], [-5.91, -5.459, 8.897], [-4.071, -9.099, 8.897], [-7.748, -1.82, 8.897], [0.131, -4.549, 8.897], [1.97, -8.189, 8.897], [-1.707, -0.91, 8.897], [-0.788, -2.73, 7.0], [-1.576, -5.459, 7.0], [1.051, -6.369, 7.0], [0.263, -9.099, 7.0], [-3.415, -1.82, 7.0], [-4.203, -4.549, 7.0], [-2.364, -8.189, 7.0], [-6.041, -0.91, 7.0], [-6.829, -3.64, 7.0], [-4.991, -7.279, 7.0], [0.0, 0.0, 7.0]]}, "structure_after_dft": {"cell_A": [[-8.668, 0.0, 0.0], [2.889, -10.009, 0.0], [0.0, 0.0, 31.538]], "symbols": ["Mo", "N", "Si", "N", "N", "Si", "N", "Mo", "N", "Si", "N", "N", "Si", "N", "Mo", "N", "Si", "N", "N", "Si", "N", "Mo", "N", "Si", "N", "N", "Si", "N", "Mo", "N", "Si", "N", "N", "Si", "N", "Mo", "N", "Si", "N", "N", "Si", "N", "Mo", "N", "Si", "N", "N", "Si", "N", "Mo", "N", "Si", "N", "N", "Si", "N", "Mo", "N", "Si", "N", "N", "Si", "N", "Mo", "N", "Si", "N", "N", "Si", "N", "Mo", "N", "Si", "N", "N", "Si", "N", "Mo", "N", "Si", "N", "N", "Si", "N", "Pt", "Pt", "Pt", "Pt", "Pt", "Pt", "Pt", "Pt", "Pt", "Pt", "Pt", "Pt", "Pt", "Pt", "Pt", "Pt", "Pt", "Pt", "Pt", "Pt", "Pt", "Pt", "Pt", "Pt", "Pt", "Pt", "Pt", "Pt", "Pt", "Pt", "Pt", "Pt", "Pt", "Pt", "Pt", "Pt", "Pt", "Pt", "Pt", "Pt", "Pt", "Pt", "Pt", "Pt", "Pt", "Pt", "Pt", "Pt", "Pt", "Pt", "Pt", "Pt", "Pt", "Pt", "Pt"], "positions_A": [[-9.176, -11.405, 21.058], [-9.176, -9.736, 22.303], [-9.175, -9.736, 24.038], [-7.73, -10.57, 24.534], [-9.177, -9.736, 19.816], [-9.177, -9.738, 18.08], [-7.732, -10.569, 17.602], [-10.62, -8.901, 21.058], [-10.619, -7.233, 22.302], [-10.619, -7.233, 24.037], [-9.175, -8.068, 24.534], [-10.619, -7.231, 19.811], [-10.617, -7.236, 18.076], [-9.174, -8.071, 17.599], [-12.064, -6.399, 21.057], [-12.064, -4.731, 22.301], [-12.064, -4.731, 24.036], [-10.619, -5.565, 24.532], [-12.062, -4.732, 19.81], [-12.064, -4.73, 18.074], [-10.617, -5.566, 17.579], [-6.286, -11.404, 21.058], [-6.286, -9.736, 22.303], [-6.286, -9.736, 24.038], [-4.841, -10.57, 24.534], [-6.286, -9.736, 19.815], [-6.288, -9.735, 18.079], [-4.843, -10.569, 17.595], [-7.731, -8.902, 21.058], [-7.73, -7.233, 22.302], [-7.73, -7.233, 24.037], [-6.286, -8.067, 24.534], [-7.73, -7.233, 19.814], [-7.729, -7.238, 18.078], [-6.284, -8.068, 17.602], [-9.175, -6.399, 21.056], [-9.174, -4.731, 22.301], [-9.175, -4.731, 24.036], [-7.73, -5.565, 24.533], [-9.175, -4.731, 19.808], [-9.173, -4.732, 18.073], [-7.729, -5.569, 17.588], [-10.619, -3.898, 21.056], [-10.62, -2.23, 22.302], [-10.62, -2.229, 24.037], [-9.175, -3.063, 24.533], [-10.619, -2.231, 19.812], [-10.623, -2.226, 18.077], [-9.178, -3.061, 17.581], [-3.397, -11.404, 21.057], [-3.396, -9.736, 22.303], [-3.396, -9.736, 24.038], [-1.952, -10.57, 24.534], [-3.398, -9.735, 19.814], [-3.397, -9.736, 18.079], [-1.955, -10.572, 17.598], [-4.841, -8.901, 21.058], [-4.84, -7.233, 22.302], [-4.841, -7.233, 24.037], [-3.396, -8.067, 24.533], [-4.839, -7.233, 19.812], [-4.84, -7.234, 18.075], [-3.393, -8.069, 17.594], [-6.285, -6.4, 21.057], [-6.286, -4.731, 22.301], [-6.286, -4.731, 24.036], [-4.841, -5.565, 24.533], [-6.286, -4.732, 19.811], [-6.285, -4.734, 18.076], [-4.84, -5.565, 17.594], [-7.73, -3.898, 21.056], [-7.731, -2.23, 22.302], [-7.73, -2.229, 24.037], [-6.286, -3.063, 24.533], [-7.732, -2.23, 19.81], [-7.732, -2.228, 18.076], [-6.289, -3.065, 17.587], [-4.841, -3.898, 21.056], [-4.842, -2.23, 22.302], [-4.841, -2.229, 24.037], [-3.396, -3.063, 24.533], [-4.844, -2.231, 19.812], [-4.844, -2.23, 18.078], [-3.399, -3.061, 17.595], [1.048, -6.372, 14.625], [0.26, -9.1, 14.612], [-0.002, 0.002, 14.615], [-0.785, -2.729, 14.64], [-1.575, -5.457, 14.642], [-2.364, -8.185, 14.616], [-3.412, -1.821, 14.611], [-4.201, -4.551, 14.612], [-4.993, -7.279, 14.607], [-6.039, -0.907, 14.609], [-6.827, -3.641, 14.624], [-5.91, -5.459, 12.722], [1.97, -8.189, 12.722], [-4.071, -9.099, 12.722], [-7.748, -1.82, 12.722], [0.131, -4.549, 12.722], [-0.657, -7.279, 12.722], [-1.707, -0.91, 12.722], [-2.495, -3.64, 12.722], [-3.283, -6.369, 12.722], [-4.334, 0.0, 12.722], [-5.122, -2.73, 12.722], [-4.203, -4.549, 10.814], [-4.991, -7.279, 10.814], [-2.364, -8.189, 10.814], [-6.041, -0.91, 10.814], [-6.829, -3.64, 10.814], [1.051, -6.369, 10.814], [0.0, 0.0, 10.814], [-0.788, -2.73, 10.814], [-1.576, -5.459, 10.814], [0.263, -9.099, 10.814], [-3.415, -1.82, 10.814], [-2.495, -3.64, 8.903], [-3.283, -6.369, 8.903], [-0.657, -7.279, 8.903], [-1.445, -10.009, 8.903], [-5.122, -2.73, 8.903], [-5.91, -5.459, 8.903], [-4.071, -9.099, 8.903], [-7.748, -1.82, 8.903], [0.131, -4.549, 8.903], [1.97, -8.189, 8.903], [-1.707, -0.91, 8.903], [-0.788, -2.73, 7.017], [-1.576, -5.459, 7.017], [1.051, -6.369, 7.017], [0.263, -9.099, 7.017], [-3.415, -1.82, 7.017], [-4.203, -4.549, 7.017], [-2.364, -8.189, 7.017], [-6.041, -0.91, 7.017], [-6.829, -3.64, 7.017], [-4.991, -7.279, 7.017], [0.0, 0.0, 7.017]]}}, {"contact_thickness": "6 planes", "contact_strains": [0.0411, -0.0164], "area_A2": 86.75, "weight": 0.5, "values": {"electron_barrier_eV": 1.272, "hole_barrier_eV": 1.105, "work_function_of_slab_underside_eV": 5.8, "vacuum_level_change_on_adding_sheet_eV": -1.035, "rigid_work_of_separation_J_per_m2": 0.576, "spacing_between_outer_planes_A": 2.967}, "largest_force_eV_per_A": 0.028, "structure_from_learned_potential": {"cell_A": [[-8.668, 0.0, 0.0], [2.889, -10.009, 0.0], [0.0, 0.0, 33.502]], "symbols": ["Mo", "N", "Si", "N", "N", "Si", "N", "Mo", "N", "Si", "N", "N", "Si", "N", "Mo", "N", "Si", "N", "N", "Si", "N", "Mo", "N", "Si", "N", "N", "Si", "N", "Mo", "N", "Si", "N", "N", "Si", "N", "Mo", "N", "Si", "N", "N", "Si", "N", "Mo", "N", "Si", "N", "N", "Si", "N", "Mo", "N", "Si", "N", "N", "Si", "N", "Mo", "N", "Si", "N", "N", "Si", "N", "Mo", "N", "Si", "N", "N", "Si", "N", "Mo", "N", "Si", "N", "N", "Si", "N", "Mo", "N", "Si", "N", "N", "Si", "N", "Pt", "Pt", "Pt", "Pt", "Pt", "Pt", "Pt", "Pt", "Pt", "Pt", "Pt", "Pt", "Pt", "Pt", "Pt", "Pt", "Pt", "Pt", "Pt", "Pt", "Pt", "Pt", "Pt", "Pt", "Pt", "Pt", "Pt", "Pt", "Pt", "Pt", "Pt", "Pt", "Pt", "Pt", "Pt", "Pt", "Pt", "Pt", "Pt", "Pt", "Pt", "Pt", "Pt", "Pt", "Pt", "Pt", "Pt", "Pt", "Pt", "Pt", "Pt", "Pt", "Pt", "Pt", "Pt", "Pt", "Pt", "Pt", "Pt", "Pt", "Pt", "Pt", "Pt", "Pt", "Pt", "Pt"], "positions_A": [[-11.643, -7.545, 22.998], [-11.645, -5.877, 24.259], [-11.644, -5.878, 25.994], [-10.199, -6.711, 26.5], [-11.649, -5.877, 21.74], [-11.644, -5.873, 20.006], [-10.201, -6.707, 19.529], [-13.089, -5.043, 22.999], [-13.089, -3.375, 24.262], [-13.089, -3.376, 25.997], [-11.644, -4.21, 26.501], [-13.09, -3.371, 21.744], [-13.085, -3.373, 20.009], [-11.641, -4.206, 19.531], [-14.532, -2.54, 23.004], [-14.533, -0.87, 24.262], [-14.533, -0.873, 25.997], [-13.088, -1.707, 26.501], [-14.529, -0.869, 21.747], [-14.53, -0.871, 20.013], [-13.084, -1.706, 19.528], [-8.752, -7.544, 22.997], [-8.755, -5.877, 24.259], [-8.755, -5.878, 25.994], [-7.31, -6.712, 26.498], [-8.752, -5.877, 21.738], [-8.756, -5.871, 20.001], [-7.312, -6.704, 19.498], [-10.199, -5.043, 23.0], [-10.2, -3.374, 24.262], [-10.2, -3.376, 25.997], [-8.754, -4.21, 26.502], [-10.202, -3.373, 21.749], [-10.197, -3.372, 20.016], [-8.753, -4.202, 19.539], [-11.643, -2.539, 23.002], [-11.643, -0.87, 24.26], [-11.644, -0.874, 25.996], [-10.199, -1.707, 26.501], [-11.644, -0.865, 21.74], [-11.64, -0.873, 20.005], [-10.194, -1.708, 19.536], [-13.086, -0.037, 23.002], [-13.088, 1.632, 24.259], [-13.089, 1.629, 25.994], [-11.643, 0.796, 26.498], [-13.083, 1.629, 21.738], [-13.086, 1.632, 20.004], [-11.64, 0.796, 19.5], [-5.865, -7.545, 22.996], [-5.866, -5.877, 24.258], [-5.866, -5.878, 25.993], [-4.421, -6.712, 26.499], [-5.869, -5.876, 21.734], [-5.864, -5.872, 19.998], [-4.42, -6.709, 19.51], [-7.31, -5.043, 23.0], [-7.311, -3.374, 24.263], [-7.31, -3.376, 25.997], [-5.865, -4.21, 26.5], [-7.308, -3.372, 21.748], [-7.308, -3.371, 20.014], [-5.864, -4.203, 19.526], [-8.754, -2.54, 23.004], [-8.755, -0.87, 24.261], [-8.755, -0.873, 25.996], [-7.31, -1.707, 26.502], [-8.754, -0.868, 21.745], [-8.75, -0.873, 20.01], [-7.304, -1.705, 19.539], [-10.198, -0.036, 22.998], [-10.199, 1.632, 24.256], [-10.199, 1.629, 25.992], [-8.754, 0.796, 26.499], [-10.199, 1.634, 21.728], [-10.195, 1.632, 19.991], [-8.748, 0.793, 19.513], [-7.308, -0.037, 23.001], [-7.31, 1.632, 24.258], [-7.31, 1.629, 25.994], [-5.865, 0.796, 26.5], [-7.311, 1.632, 21.737], [-7.306, 1.631, 20.001], [-5.861, 0.797, 19.528], [1.055, -6.372, 16.719], [0.272, -9.089, 16.722], [-0.008, -0.018, 16.673], [-0.791, -2.738, 16.653], [-1.573, -5.451, 16.658], [-2.355, -8.179, 16.643], [-3.404, -1.806, 16.658], [-4.208, -4.544, 16.648], [-4.994, -7.292, 16.678], [-6.041, -0.912, 16.633], [-6.838, -3.645, 16.651], [-5.91, -5.459, 14.759], [1.97, -8.189, 14.759], [-4.071, -9.099, 14.759], [-7.748, -1.82, 14.759], [0.131, -4.549, 14.759], [-0.657, -7.279, 14.759], [-1.707, -0.91, 14.759], [-2.495, -3.64, 14.759], [-3.283, -6.369, 14.759], [-4.334, 0.0, 14.759], [-5.122, -2.73, 14.759], [-4.203, -4.549, 12.808], [-4.991, -7.279, 12.808], [-2.364, -8.189, 12.808], [-6.041, -0.91, 12.808], [-6.829, -3.64, 12.808], [1.051, -6.369, 12.808], [0.0, 0.0, 12.808], [-0.788, -2.73, 12.808], [-1.576, -5.459, 12.808], [0.263, -9.099, 12.808], [-3.415, -1.82, 12.808], [-2.495, -3.64, 10.849], [-3.283, -6.369, 10.849], [-0.657, -7.279, 10.849], [-1.445, -10.009, 10.849], [-5.122, -2.73, 10.849], [-5.91, -5.459, 10.849], [-4.071, -9.099, 10.849], [-7.748, -1.82, 10.849], [0.131, -4.549, 10.849], [1.97, -8.189, 10.849], [-1.707, -0.91, 10.849], [-0.788, -2.73, 8.895], [-1.576, -5.459, 8.895], [1.051, -6.369, 8.895], [0.263, -9.099, 8.895], [-3.415, -1.82, 8.895], [-4.203, -4.549, 8.895], [-2.364, -8.189, 8.895], [-6.041, -0.91, 8.895], [-6.829, -3.64, 8.895], [-4.991, -7.279, 8.895], [0.0, 0.0, 8.895], [-7.748, -1.82, 7.0], [0.131, -4.549, 7.0], [-5.91, -5.459, 7.0], [1.97, -8.189, 7.0], [-1.707, -0.91, 7.0], [-2.495, -3.64, 7.0], [-0.657, -7.279, 7.0], [-1.445, -10.009, 7.0], [-5.122, -2.73, 7.0], [-3.283, -6.369, 7.0], [-4.071, -9.099, 7.0]]}, "structure_after_dft": {"cell_A": [[-8.668, 0.0, 0.0], [2.889, -10.009, 0.0], [0.0, 0.0, 33.502]], "symbols": ["Mo", "N", "Si", "N", "N", "Si", "N", "Mo", "N", "Si", "N", "N", "Si", "N", "Mo", "N", "Si", "N", "N", "Si", "N", "Mo", "N", "Si", "N", "N", "Si", "N", "Mo", "N", "Si", "N", "N", "Si", "N", "Mo", "N", "Si", "N", "N", "Si", "N", "Mo", "N", "Si", "N", "N", "Si", "N", "Mo", "N", "Si", "N", "N", "Si", "N", "Mo", "N", "Si", "N", "N", "Si", "N", "Mo", "N", "Si", "N", "N", "Si", "N", "Mo", "N", "Si", "N", "N", "Si", "N", "Mo", "N", "Si", "N", "N", "Si", "N", "Pt", "Pt", "Pt", "Pt", "Pt", "Pt", "Pt", "Pt", "Pt", "Pt", "Pt", "Pt", "Pt", "Pt", "Pt", "Pt", "Pt", "Pt", "Pt", "Pt", "Pt", "Pt", "Pt", "Pt", "Pt", "Pt", "Pt", "Pt", "Pt", "Pt", "Pt", "Pt", "Pt", "Pt", "Pt", "Pt", "Pt", "Pt", "Pt", "Pt", "Pt", "Pt", "Pt", "Pt", "Pt", "Pt", "Pt", "Pt", "Pt", "Pt", "Pt", "Pt", "Pt", "Pt", "Pt", "Pt", "Pt", "Pt", "Pt", "Pt", "Pt", "Pt", "Pt", "Pt", "Pt", "Pt"], "positions_A": [[-11.646, -7.55, 23.008], [-11.647, -5.882, 24.254], [-11.646, -5.881, 25.988], [-10.202, -6.715, 26.484], [-11.649, -5.882, 21.764], [-11.649, -5.881, 20.03], [-10.204, -6.713, 19.548], [-13.092, -5.047, 23.009], [-13.091, -3.379, 24.254], [-13.091, -3.379, 25.989], [-11.646, -4.213, 26.485], [-13.092, -3.378, 21.766], [-13.091, -3.379, 20.031], [-11.649, -4.214, 19.55], [-14.536, -2.544, 23.01], [-14.535, -0.876, 24.254], [-14.535, -0.876, 25.988], [-13.09, -1.71, 26.485], [-14.533, -0.876, 21.764], [-14.534, -0.877, 20.027], [-13.088, -1.712, 19.546], [-8.756, -7.549, 23.008], [-8.757, -5.881, 24.254], [-8.757, -5.881, 25.988], [-7.312, -6.715, 26.484], [-8.756, -5.882, 21.765], [-8.761, -5.878, 20.03], [-7.315, -6.713, 19.534], [-10.202, -5.047, 23.009], [-10.202, -3.379, 24.255], [-10.202, -3.379, 25.989], [-8.757, -4.213, 26.485], [-10.203, -3.379, 21.768], [-10.203, -3.381, 20.032], [-8.759, -4.212, 19.555], [-11.646, -2.544, 23.01], [-11.645, -0.875, 24.253], [-11.646, -0.876, 25.988], [-10.201, -1.71, 26.485], [-11.646, -0.874, 21.763], [-11.643, -0.879, 20.028], [-10.2, -1.714, 19.551], [-13.09, -0.042, 23.008], [-13.09, 1.626, 24.253], [-13.091, 1.626, 25.988], [-11.646, 0.792, 26.484], [-13.088, 1.625, 21.762], [-13.091, 1.627, 20.026], [-11.644, 0.791, 19.531], [-5.868, -7.549, 23.008], [-5.868, -5.882, 24.253], [-5.868, -5.881, 25.988], [-4.423, -6.715, 26.484], [-5.869, -5.882, 21.763], [-5.869, -5.879, 20.028], [-4.427, -6.717, 19.539], [-7.313, -5.047, 23.01], [-7.312, -3.379, 24.255], [-7.312, -3.378, 25.989], [-5.868, -4.213, 26.485], [-7.312, -3.379, 21.767], [-7.314, -3.378, 20.031], [-5.869, -4.212, 19.548], [-8.757, -2.545, 23.01], [-8.757, -0.876, 24.254], [-8.757, -0.876, 25.988], [-7.312, -1.71, 26.485], [-8.757, -0.876, 21.766], [-8.755, -0.88, 20.03], [-7.311, -1.711, 19.554], [-10.201, -0.042, 23.008], [-10.201, 1.626, 24.252], [-10.201, 1.626, 25.988], [-8.757, 0.792, 26.484], [-10.202, 1.626, 21.76], [-10.2, 1.625, 20.025], [-8.756, 0.788, 19.54], [-7.312, -0.042, 23.009], [-7.312, 1.626, 24.253], [-7.312, 1.626, 25.988], [-5.867, 0.792, 26.484], [-7.313, 1.625, 21.763], [-7.312, 1.624, 20.028], [-5.866, 0.793, 19.546], [1.053, -6.368, 16.598], [0.264, -9.096, 16.602], [-0.003, -0.002, 16.584], [-0.791, -2.731, 16.571], [-1.574, -5.461, 16.569], [-2.362, -8.19, 16.57], [-3.415, -1.815, 16.575], [-4.201, -4.546, 16.568], [-4.989, -7.28, 16.582], [-6.044, -0.91, 16.566], [-6.832, -3.638, 16.572], [-5.91, -5.459, 14.683], [1.97, -8.189, 14.683], [-4.071, -9.099, 14.683], [-7.748, -1.82, 14.683], [0.131, -4.549, 14.683], [-0.657, -7.279, 14.683], [-1.707, -0.91, 14.683], [-2.495, -3.64, 14.683], [-3.283, -6.369, 14.683], [-4.334, 0.0, 14.683], [-5.122, -2.73, 14.683], [-4.203, -4.549, 12.766], [-4.991, -7.279, 12.766], [-2.364, -8.189, 12.766], [-6.041, -0.91, 12.766], [-6.829, -3.64, 12.766], [1.051, -6.369, 12.766], [0.0, 0.0, 12.766], [-0.788, -2.73, 12.766], [-1.576, -5.459, 12.766], [0.263, -9.099, 12.766], [-3.415, -1.82, 12.766], [-2.495, -3.64, 10.841], [-3.283, -6.369, 10.841], [-0.657, -7.279, 10.841], [-1.445, -10.009, 10.841], [-5.122, -2.73, 10.841], [-5.91, -5.459, 10.841], [-4.071, -9.099, 10.841], [-7.748, -1.82, 10.841], [0.131, -4.549, 10.841], [1.97, -8.189, 10.841], [-1.707, -0.91, 10.841], [-0.788, -2.73, 8.922], [-1.576, -5.459, 8.922], [1.051, -6.369, 8.922], [0.263, -9.099, 8.922], [-3.415, -1.82, 8.922], [-4.203, -4.549, 8.922], [-2.364, -8.189, 8.922], [-6.041, -0.91, 8.922], [-6.829, -3.64, 8.922], [-4.991, -7.279, 8.922], [0.0, 0.0, 8.922], [-7.748, -1.82, 7.037], [0.131, -4.549, 7.037], [-5.91, -5.459, 7.037], [1.97, -8.189, 7.037], [-1.707, -0.91, 7.037], [-2.495, -3.64, 7.037], [-0.657, -7.279, 7.037], [-1.445, -10.009, 7.037], [-5.122, -2.73, 7.037], [-3.283, -6.369, 7.037], [-4.071, -9.099, 7.037]]}}], "run_times": ["starting structure from the learned potential PET-MAD, 2 runs (139 to 150 atoms): 107 to 109 s each on 16 vCPUs (AMD EPYC).", "r²SCAN+rVV10 relaxation in our DFT code, 2 runs (139 to 150 atoms): 390 to 1,065 s each on 60 vCPUs (AMD EPYC, Intel Xeon).", "r²SCAN+rVV10 single point in our DFT code, 2 runs (139 to 150 atoms): 265 to 986 s each on 60 vCPUs (AMD EPYC, Intel Xeon).", "r²SCAN+rVV10 single points on the whole and its two parts in our DFT code, 2 runs (139 to 150 atoms): 157 to 311 s each on 60 vCPUs (AMD EPYC, Intel Xeon)."]}